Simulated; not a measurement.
{"formula": "LaCu2SbAs", "space_group": "P4/nmm", "property": "plasma frequency and Fermi velocity", "method": {"name": "r²SCAN", "program": "Our DFT code and BoltzTraP2 26.3.1", "known_error": "In our tests on 28 metals, its plasma frequencies missed the measured ones by 13% in the median and were mostly too high, most of all in the magnets Fe and FeSn, at 1.7 and 2.6 times the measured."}, "notes": ["BoltzTraP2 interpolated the bands from 1617 irreducible k-points. The sums over the Fermi surface are at 300 K, without spin–orbit coupling. The plasma frequency is Drude's, unscreened. All electrons are taken to have one mean free path λ, which isn't calculated. Correlations that make electrons heavier are left out."], "structure": {"origin_choice": 2, "cell": {"a": 4.513, "c": 9.955}, "sites": [["La", "2c", 0.25, 0.25, 0.2664], ["Cu", "2a", 0.75, 0.25, 0], ["Cu", "2c", 0.25, 0.25, 0.604], ["Sb", "2c", 0.25, 0.25, 0.8611], ["As", "2b", 0.75, 0.25, 0.5]], "relaxed_in": "r²SCAN", "starting_structure": "a calculated one from the Open Quantum Materials Database"}, "values": {"plasma_frequency_eV": 3.88, "rms_fermi_velocity_1e5_m_per_s": 7.6, "resistivity_times_mean_free_path_1e-16_ohm_m2": 27.4, "lowest_plasma_frequency_eV": 1.82, "highest_plasma_frequency_eV": 4.57, "resistivity_times_mean_free_path_along_best_axis_1e-16_ohm_m2": 20.7, "resistivity_times_mean_free_path_along_worst_axis_1e-16_ohm_m2": 77.6}, "ground_state": {"method": "r²SCAN", "program": "our DFT code", "energy_above_hull_meV_per_atom": 60, "magnetic_order": "none"}, "repeats": [{"of": "a sum over the Fermi surface", "report": ["Fermi surface at 300 K, on the structure that our DFT code relaxed, by BoltzTraP2 on VASP's bands in r²SCAN without spin–orbit coupling.", "The plasma frequency is 4.60 eV in the ab plane and 1.83 along c, with a root mean square of 3.91. The root-mean-square velocity is 7.70 × 10⁵ m/s. On its own k-mesh and at 300 K, this sum has 0.20 states per eV and atom at the Fermi level.", "With one mean free path for all electrons, the resistivity times that path is 20.5 × 10⁻¹⁶ Ω m² in the ab plane and 77.3 along c, with a harmonic mean of 27.2.", "Each run chooses its own uniform k-mesh, which here has 60,516 points, so part of any difference from another run may be the mesh's."], "run_times": {"this_calculation": ["BoltzTraP2, band interpolation and Boltzmann transport, 5 runs (10 atoms): from 4 s (6 bands, 50 irreducible k-points) to 17 s (7 bands, 1,617 irreducible k-points) on 4 vCPUs (AMD EPYC), summing to 41 s.", "BoltzTraP2, band interpolation and Boltzmann transport (10 atoms, 7 bands, 4,389 irreducible k-points): 1.7 min on 32 vCPUs (AMD EPYC)."]}}], "notes_on_the_results": {"notes": ["The plasma frequency is 4.57 eV in the ab plane and 1.82 along c, with a root mean square of 3.88. On their own k-mesh, these sums have 0.20 states per eV and atom at the Fermi level.", "The resistivity times λ is 20.7 × 10⁻¹⁶ Ω m² in the ab plane and 77.6 along c, with a harmonic mean of 27.4."]}, "run_times": {"this_property": ["Our DFT code, r²SCAN single point with band energies (10 atoms, 216 k-points, bands at 50 k-points): 22 s on 4 vCPUs (AMD EPYC).", "Our DFT code, r²SCAN single point with band energies, 9 runs (10 atoms, 216 k-points): from 11 s (bands at 115 k-points) to 30 s (bands at 660 k-points) on 16 vCPUs (AMD EPYC), summing to 3.2 min.", "BoltzTraP2, band interpolation and Boltzmann transport, 5 runs (10 atoms): from 4 s (6 bands, 50 irreducible k-points) to 20 s (7 bands, 1,617 irreducible k-points) on 4 vCPUs (AMD EPYC), summing to 43 s.", "Together these used 56 vCPU-minutes."]}}